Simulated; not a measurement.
{"title": "Diffusion of Cu through hexagonal VN, by V vacancies", "series": ["Cu in conducting nitrides, on a metal's site", "Guests in hexagonal VN, on the V site"], "method": "Plane-wave PAW DFT in our DFT code, in a neutral periodic cell of the ideal crystal, of fixed size, at 0 K, with no zero-point energy or spin–orbit coupling. The learned potential PET-OMat-S 1.0 proposed starting structures, and gives none of the values. r²SCAN relaxed them with quicker settings: a 2×2×2 k-mesh, a smearing of 0.2 eV, coarser grids, larger cores for a host's late metals, and plane waves that fade out around 390 eV. r²SCAN's energies are single points at those structures, on a 6×6×6 mesh (interpolated from a coarser one) with that cutoff at 510 eV and a search for lower electronic and magnetic states, and are extrapolated from a smearing of 0.1 eV to none. PBEsol, RPBE and optB86b-vdW gave single points on the coarse mesh, with spin only where r²SCAN has moments and with those structures stretched to each one's own lattice, and take r²SCAN's correction for the mesh. ", "search": "The potential found 7 forms and tried 29 paths between them. r²SCAN then made 6 relaxations, screened the saddles that could matter by single points, and made 5 climbing-image elastic bands, from bent starts. No saddle's vibrations were calculated. The search allows one vacancy, within 4.8 Å of the guest, and at most one host atom on a wrong site, so it leaves out clusters of vacancies. This is diffusion through the perfect lattice, while in a real film grain boundaries are often much faster.", "definitions": "The migration barrier is the highest saddle of the lowest path found on which the guest can travel without end, over the defect's lowest form. The pair has to travel as a whole, so the vacancy must also get round the guest, or leave it and come back. A binding energy is positive where the two attract. The activation energies are the highest saddle over the lone guest on its site, with and without the cost of making the vacancy, and hold at low temperature while few guests are paired. But where a vacancy costs less than the binding energy, most guests on these sites are paired in equilibrium, so the one with equilibrium vacancies counts from the pair, and equals the migration barrier. Clusters aren't allowed for. A guest that prefers another sort of site has to pay that difference too. A removed host atom goes to a reservoir at either of two limits. Each is where the host meets that pure element (body-centred cubic V; N₂ gas) or, if that comes first, where the other element's vacancies cost nothing. Each method has its own limits, which are named as in r²SCAN. These are outer bounds, which ignore antisites, the host's other compounds and any that the guest would form. A relaxation volume is by how much the defect would swell the crystal at a fixed shape (which the bulk modulus also assumes), and directions are on the conventional cell's three axes.", "known_errors": "Against measurements, the main method's activation energies with equilibrium vacancies, taken at a pure element's chemical potential or midway between the two and not at these records' narrower limits, were 51% off on average (2.25 eV, and at worst 101% too high, for Mo in MoSi₂) for 10 cases in TiC, ZrC, NbC, NiAl, MoSi₂, TiSi₂, CoSi₂ and TiN, and 9 were too high. That misses our mark for the values. The other functionals erred alike. The cell's size and the search's limits explain a part. The rest, which wasn't tested, is probably that real samples are off stoichiometry, and diffuse by clusters of defects or along boundaries. So diffusion in a real film may be many decades faster. The barrier wasn't checked apart from the other terms. In tests, a final mesh 1.6 times as dense moved 9 barriers by 0.01 eV on average (0.4% of their size, and 0.03 eV at most), and 21 vacancies' formation energies by 0.03 eV on average (1.4% of their size, and 0.13 eV at most). Cells of twice the size moved 14 barriers by 0.09 eV on average (3.0% of their size, and 0.39 eV at most), and 12 vacancies' formation energies by 0.07 eV on average (2.3% of their size, and 0.29 eV at most). VASP in our DFT code's place moved 7 barriers by 0.01 eV on average (0.3% of their size, and 0.02 eV at most), and 4 vacancies' formation energies by 0.01 eV on average (0.3% of their size, and 0.02 eV at most). The search can miss a lower path or form. Of 53 routes that a test searched again, twice as hard and with other potentials, 4 ended with a saddle or a resting form over 0.1 eV lower, and 2 with one that much higher, by up to 23% of the barrier. Binding energies are less sure in proportion. The denser mesh moved 7 of them by 0.03 eV on average (9% of their size, and 0.06 eV at most), and the larger cells moved 10 by 0.04 eV (10%, and 0.14 eV at most).", "doubts": ["Some of these results are doubtful; see the notes after them."], "host": {"name": "hexagonal VN", "structure": "WC type", "space_group": "P-6m2 (187)", "r²SCAN lattice constants, Å": [2.728, 2.728, 2.633], "r²SCAN bulk modulus, GPa": 359, "supercell": "128 sites, at least 10.53 Å from their images", "formation energy, eV per atom": {"r²SCAN": -1.35, "PBEsol": -1.38, "RPBE": -0.97, "optB86b-vdW": -1.37}, "r²SCAN mean Bader charges, e": {"V": 1.49, "N": -1.49}, "r²SCAN chemical potentials, in eV from the pure elements'": {"V-rich": {"V": 0.0, "N": -2.71}, "N-rich": {"V": -2.71, "N": 0.0}}}, "values": {"migration barrier, eV": {"r²SCAN": 2.29, "PBEsol": 2.39, "RPBE": 2.26, "optB86b-vdW": 2.33}, "vacancy's formation energy, eV": {"against pure V": {"r²SCAN": 4.66, "PBEsol": 4.79, "RPBE": 4.03, "optB86b-vdW": 4.69}, "V-rich": {"r²SCAN": 4.66, "PBEsol": 4.79, "RPBE": 4.03, "optB86b-vdW": 4.69}, "N-rich": {"r²SCAN": 1.95, "PBEsol": 2.03, "RPBE": 2.08, "optB86b-vdW": 1.96}}, "activation energy with equilibrium vacancies, eV": {"V-rich": {"r²SCAN": 6.58, "PBEsol": 6.87, "RPBE": 5.97, "optB86b-vdW": 6.71}, "N-rich": {"r²SCAN": 3.87, "PBEsol": 4.11, "RPBE": 4.03, "optB86b-vdW": 3.97}}, "binding energy of the lowest pair, eV": {"r²SCAN": 0.36, "PBEsol": 0.31, "RPBE": 0.32, "optB86b-vdW": 0.32}, "activation energy at a fixed concentration of vacancies, eV": {"r²SCAN": 1.93, "PBEsol": 2.08, "RPBE": 1.94, "optB86b-vdW": 2.02}, "r²SCAN binding energy of a pair 4.72 Å apart, partly with the quicker settings, eV": -0.07, "the path's highest hop that moves the guest": {"in which": "the guest moves 2.66 Å", "its top over the lowest pair, eV": {"r²SCAN": 1.25, "PBEsol": 1.37, "RPBE": 1.2, "optB86b-vdW": 1.3}}, "directions": "That barrier is for travel within the (0 0 1) plane or any equivalent. A vacancy that goes further than 4.8 Å from the guest wasn't tried, and might open more directions at that barrier.", "migration barrier in all three dimensions (an upper bound), eV": {"r²SCAN": 2.99, "PBEsol": 3.17, "RPBE": 2.88, "optB86b-vdW": 3.05}, "agreement": "r²SCAN, PBEsol, RPBE and optB86b-vdW put the migration barrier from 2.26 to 2.39 eV, a spread of 6% of r²SCAN's value."}, "rates": {"about": "Each is log₁₀ of a rate in s⁻¹, as ν exp(−E/kT) with that functional's energy. ν is 5.6 THz, the frequency in a sine-shaped well of the limiting hop's r²SCAN height, length and mass. That leaves out the entropy and the number of equivalent hops, which can add two or more decades, and an error of 0.1 eV is 0.75 decades at 400 °C.", "one pair's passages over the highest saddle": {"100 °C": {"r²SCAN": -18.2, "PBEsol": -19.5, "RPBE": -17.7, "optB86b-vdW": -18.8}, "400 °C": {"r²SCAN": -4.4, "PBEsol": -5.2, "RPBE": -4.2, "optB86b-vdW": -4.7}, "800 °C": {"r²SCAN": 2.0, "PBEsol": 1.5, "RPBE": 2.1, "optB86b-vdW": 1.8}}}, "the lowest form, in r²SCAN": {"form": "The guest is on a site of V, 0.04 Å from its centre. Empty site: V (2.7 Å from the guest).", "guest's nearest atoms' distances, Å": {"N": [2.11, 2.11, 2.17, 2.17, 2.17, 2.17], "V": [2.59, 2.59, 2.61, 2.72, 2.74]}, "guest's Bader charge, e": 0.7, "guest's Bader volume, Å³": 9.2, "guest's moment, μB": 0.0, "relaxation volume, Å³": -0.8, "atoms around the guest (x y z from it, Å)": "N 1.33 -0.83 -1.41; N 1.33 -0.83 1.41; N -0.02 1.68 1.37; N -0.02 1.68 -1.37; N -1.48 -0.81 -1.37; N -1.48 -0.81 1.37; V -0.04 0.02 -2.59; V -0.04 0.02 2.59; V 1.34 -2.24 0.00; V -1.41 -2.33 0.00; V 1.35 2.38 0.00; V -1.37 2.40 0.00; V -2.76 0.00 0.00; N -0.03 -3.12 -1.31; N -0.03 -3.12 1.31; N -2.75 1.60 -1.31; N -2.75 1.60 1.31; N 2.69 1.69 -1.36; N 2.69 1.69 1.37"}, "the highest saddle, in r²SCAN": {"on a hop in which": "an atom of V moves 2.69 Å", "that atom's nearest atoms' distances, Å": {"N": [1.87, 1.88, 2.09, 2.11], "Cu": [2.32]}, "guest's nearest atoms' distances, Å": {"N": [1.97, 1.98, 2.18, 2.19, 2.29, 2.31], "V": [2.32, 2.49, 2.54]}, "guest's Bader charge, e": 0.59, "guest's Bader volume, Å³": 8.6, "guest's moment, μB": 0.02, "relaxation volume, Å³": 1.3, "atoms around the guest (x y z from it, Å)": "N -1.19 -0.76 -1.38; N -1.18 -0.76 1.39; N 0.27 1.68 -1.37; N 0.29 1.68 1.38; N 1.70 -0.70 -1.36; N 1.71 -0.70 1.39; V 2.17 0.82 0.02; V -2.49 0.08 0.01; V -1.11 -2.28 0.01; V 0.28 0.09 -2.59; V 0.29 0.09 2.60; V -1.01 2.42 0.01; V 1.66 -2.20 0.01; N -2.43 1.67 -1.30; N -2.43 1.67 1.32; N 0.29 -3.04 -1.30; N 0.29 -3.04 1.31"}, "path": {"about": "Energies here are r²SCAN's with the quicker settings, over form A, which is the lowest with the final ones. These hops can be repeated without end, and each round advances the guest by 2.36 Å along [1 -1 0] on average.", "forms": {"A": {"energy, eV": 0.0, "form": "The guest is on a site of V, 0.04 Å from its centre. Empty site: V (2.7 Å from the guest)."}}, "hops": [{"from": "A", "to": "A", "in which": "an atom of V moves 2.69 Å", "top, eV": 2.38}, {"from": "A", "to": "A", "in which": "an atom of V moves 2.56 Å", "top, eV": 1.92}, {"from": "A", "to": "A", "in which": "the guest moves 2.66 Å", "top, eV": 1.24}]}, "notes_on_the_results": {"doubts": ["The final run for the highest saddle fell 0.13 eV into another electronic or magnetic state, and the atoms weren't relaxed again.", "The final run for another saddle fell 0.07 eV into another electronic or magnetic state, and the atoms weren't relaxed again."]}, "run_times": ["r²SCAN relaxation of the perfect supercell, in our DFT code (128 atoms): 50 s on 16 vCPUs (AMD EPYC).", "r²SCAN single points at the full cutoff, on the fine mesh with a search for lower electronic states, and on the coarse mesh, in our DFT code, 7 runs (127 to 128 atoms): 379 to 2,758 s each on 32 vCPUs (AMD EPYC, Intel Xeon).", "single points in PBEsol, RPBE, optB86b-vdW, in our DFT code, 4 runs (127 to 128 atoms): 97 to 5,605 s each on 8 vCPUs (AMD EPYC, Intel Xeon).", "relaxations of a reference crystal or molecule in each functional, in our DFT code, 8 runs (1 to 2 atoms): 6 to 26 s each on 8 vCPUs (AMD EPYC).", "a search for forms and paths with the learned potential PET-OMat-S 1.0, which only proposes structures (127 atoms): 350 s on 8 vCPUs (AMD EPYC).", "a stretch of the search for the lowest path, which is many r²SCAN relaxations and elastic bands, in our DFT code (127 atoms): 2,413 s on 16 vCPUs (AMD EPYC).", "single points in HSE06, in our DFT code (127 atoms): 165 s on one H200.", "a search for single sites' forms with the learned potential PET-OMat-S 1.0, which only proposes structures, 2 runs (127 to 128 atoms): 46 to 734 s each on 4 vCPUs (AMD EPYC, Intel Xeon).", "r²SCAN relaxations of one site, in our DFT code, 2 runs (127 to 128 atoms): 66 to 100 s each on 8 vCPUs (AMD EPYC)."]}